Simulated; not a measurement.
{"formula": "Au2ZnAl2", "space_group": "Pmmn", "property": "plasma frequency and Fermi velocity", "method": {"name": "r²SCAN", "program": "The DFT code and BoltzTraP2 26.3.1", "known_error": "In our tests on 28 metals, its plasma frequencies missed the measured ones by 13% in the median and were mostly too high, most of all in the magnets Fe and FeSn, at 1.7 and 2.6 times the measured."}, "notes": ["BoltzTraP2 interpolated the bands from 3623 irreducible k-points. The sums over the Fermi surface are at 300 K, without spin–orbit coupling. The plasma frequency is Drude's, unscreened. All electrons are taken to have one mean free path λ, which isn't calculated. Correlations that make electrons heavier are left out."], "structure": {"origin_choice": 2, "cell": {"a": 4.316, "b": 4.324, "c": 9.22}, "sites": [["Au", "2a", 0.25, 0.25, 0.0146], ["Au", "2a", 0.25, 0.25, 0.6545], ["Zn", "2b", 0.25, 0.75, 0.8132], ["Al", "2b", 0.25, 0.75, 0.1821], ["Al", "2b", 0.25, 0.75, 0.5014]], "relaxed_in": "r²SCAN", "starting_structure": "a calculated one from the Alexandria database"}, "values": {"plasma_frequency_eV": 7.0, "rms_fermi_velocity_1e5_m_per_s": 11.7, "resistivity_times_mean_free_path_1e-16_ohm_m2": 12.1, "lowest_plasma_frequency_eV": 5.73, "highest_plasma_frequency_eV": 7.59, "resistivity_times_mean_free_path_along_best_axis_1e-16_ohm_m2": 10.4, "resistivity_times_mean_free_path_along_worst_axis_1e-16_ohm_m2": 17.8}, "ground_state": {"method": "r²SCAN", "program": "dft", "energy_above_hull_meV_per_atom": 20, "magnetic_order": "none"}, "notes_on_the_results": {"notes": ["The plasma frequency is 7.59 eV along b, 7.51 along a and 5.73 along c, with a root mean square of 7.00. On their own k-mesh, these sums have 0.24 states per eV and atom at the Fermi level.", "The resistivity times λ is 10.4 × 10⁻¹⁶ Ω m² along b, 10.5 along a and 17.8 along c, with a harmonic mean of 12.1."]}, "run_times": {"this_property": ["r²SCAN single point with band energies, 11 runs (10 atoms, 294 k-points): from 8 s (bands at 90 k-points) to 25 s (bands at 1,208 k-points) on 16 vCPUs (AMD EPYC), summing to 2.9 min.", "BoltzTraP2, band interpolation and Boltzmann transport, 4 runs (10 atoms): from 13 s (5 bands, 216 irreducible k-points) to 27 s (6 bands, 1,331 irreducible k-points) on 4 vCPUs (AMD EPYC), summing to 68 s.", "BoltzTraP2, band interpolation and Boltzmann transport (10 atoms, 6 bands, 3,623 irreducible k-points): 47 s on 32 vCPUs (Intel Xeon).", "Together these used 76 vCPU-minutes."]}}